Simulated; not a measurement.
{"formula": "Ba4Ga2O7", "space_group": "P2_1/c", "property": "point defect", "of": {"defect": "K on Ba's site", "site": ["Ba", "4e", 0.2503, 0.5452, 0.7945]}, "method": {"name": "r²SCAN supercell at one k-point, searched from several starting structures in PBEsol, relaxed in VASP, given its energies by single points in our DFT code, corrected for its size, and set against HSE06's band edges", "program": "VASP 6.6.1 for the supercells' structures, with our DFT code for their energies, our DFT code for the band edges and the permittivity, and pydefect 0.10.1 for the correction", "known_error": "Twenty-four acceptors' levels were 0.26 eV from measured ones on average, and mostly too deep, and localised holes were up to 0.8 eV too deep; formation energies were 0.5 eV off for Schottky and Frenkel pairs, nearly all in halides, and a like calculation of neutral oxygen vacancies was 0.8 eV off. All those tests but the oxygen vacancies' had VASP's energies for the supercells, and not our DFT code's. The cells weren't relaxed again in our DFT code, which would usually change the energies only slightly. A capture's relaxation and emission peak are more sensitive to that."}, "notes": ["This K has no valence electron left to give once the defect's charge is −1, so at +1 the further holes are on the host's atoms. Only the nearest neighbours are listed, so longer bonds may be left out. HSE06 often makes so wide a gap too narrow, by a few tenths of an eV or, in the widest, by over 2 eV, so levels may lie further from one edge or both than is given, and one just inside the true gap may be missed. The edges' error also passes into the formation energies of charged states, and of those with a shallow or localised carrier.", "The remaining notes are on the crystal's structure and ground state.", "The gap in r²SCAN is typically 20 to 30% too narrow, by our tests."], "caution": "Some of these results are doubtful; see the notes after them.", "values": {"host_band_gap_eV": 5.04, "stable_charges": null, "transition_levels": [{"charges": "+1/0", "above_valence_band_eV": null, "below_conduction_band_eV": null}, {"charges": "0/-1", "above_valence_band_eV": 1.06, "below_conduction_band_eV": 3.99, "kind": "hole localised at the defect"}], "formation_energy_with_fermi_level_at_valence_band_top_eV": {"+1": null, "0": 1.15, "-1": 2.21}, "formation_energy_with_fermi_level_in_mid_gap_eV": -0.31, "growth_for_these_energies": {"favours_the_defect": "most", "chemical_potentials_from_elements_at_0_K_eV": {"K": -1.58, "Ba": -4.51}, "in_equilibrium_with": ["O₂ gas at 1000 K and 1 bar", "solid K₃GaO₃ from the Materials Project", "solid KGaO₂ from the Materials Project"]}, "unpaired_electrons": {"+1": null, "0": 1, "-1": 0}, "capture_of_a_carrier": {"charge_before": 0, "captures": "electron", "zero_phonon_line_eV": 3.99, "relaxation_energy_eV": 1.12, "mean_phonon_energy_meV": 45, "huang_rhys_factor": 25.0, "classical_barrier_to_nonradiative_capture_eV": 1.82, "emission_peak_if_radiative_eV": 2.86, "emission_width_at_300_K_eV": 0.63}}, "structure": {"cell": {"a": 17.72, "b": 10.683, "c": 7.293, "beta": 98.77}, "sites": [["Ba", "4e", 0.0773, 0.0841, 0.6754], ["Ba", "4e", 0.0964, 0.7144, 0.5066], ["Ba", "4e", 0.2452, 0.2142, 0.9566], ["Ba", "4e", 0.2503, 0.5452, 0.7945], ["Ba", "4e", 0.4043, 0.7365, 0.5486], ["Ba", "4e", 0.4194, 0.1044, 0.6696], ["Ga", "4e", 0.0661, 0.0737, 0.2036], ["Ga", "4e", 0.2652, 0.5599, 0.299], ["Ga", "4e", 0.4106, 0.071, 0.187], ["O", "2a", 0, 0, 0], ["O", "4e", 0.0064, 0.6559, 0.1816], ["O", "4e", 0.1001, 0.5682, 0.8381], ["O", "4e", 0.1418, 0.1848, 0.1793], ["O", "4e", 0.1827, 0.5344, 0.4186], ["O", "4e", 0.2609, 0.0613, 0.6176], ["O", "4e", 0.2842, 0.7196, 0.2319], ["O", "4e", 0.3445, 0.1773, 0.2837], ["O", "4e", 0.3524, 0.0023, 0.9682], ["O", "4e", 0.4254, 0.5638, 0.8481], ["O", "4e", 0.4946, 0.1603, 0.1497]], "relaxed_in": "r²SCAN", "starting_structure": "a measured one from the Crystallography Open Database"}, "ground_state": {"method": "r²SCAN", "program": "our DFT code", "energy_above_hull_meV_per_atom": 0, "magnetic_order": "none"}, "notes_on_the_results": {"notes": ["Charges from +1 to −1 were calculated, in a supercell of 156 atoms whose images lie 12.9 Å apart. There, at one mean-value k-point, away from Γ, VASP relaxed twelve defect structures with PBEsol, and then, with r²SCAN, the best at each charge that the defect held. A relaxation stops, often at its first step in the second functional, once it is predicted to gain under 4 meV more in the first or 8 meV in the second, and that gain is counted. One that runs out of steps may have up to 50 meV left. The size correction (after Kumagai and Oba) uses a static permittivity taken as 22 to 23 by axis. In our DFT code's perturbation theory with r²SCAN a polar vibration is too near zero in frequency to fix the permittivity, and that vibration is taken as real and very soft. Of three sites it is on the one that is lowest at a charge of −1, by 0.01 and 0.14 eV in PBEsol. Its other charges were started only there, and on another site its levels may differ. Of the six sites that Ba has, only three were calculated.", "Aligned by the mean electrostatic potential, HSE06's valence-band top lies 0.75 eV below r²SCAN's, and its conduction-band bottom 0.23 eV above r²SCAN's, whose gap is 4.07 eV with the supercell's settings. Unless it is said below, a deep level stays put while those edges move, so its depth changes by that edge's shift.", "The formation energies and levels are from single points in our DFT code with r²SCAN, at the same k-point, on the structures that VASP relaxed: the perfect cell's and the defect's at charges of +1 and −1, and also as the trapped hole distorts it. The elements' energies are our DFT code's too, as the chemical potentials are. The structures, the spins, the orbitals that decide which states count and the relaxation that follows a capture are VASP's. So are r²SCAN's own gap and band edges above, and the energy by which the perfect crystal traps a carrier, which therefore compares only roughly with the energies here.", "The level (+1/0) isn't settled, since if the localised hole comes out too deep, it comes out too near the valence band. At the level (0/−1) the hole is localised on a single O (one with 3 Ba, 1 Ga and 1 K neighbours). Its energy is taken from the orbital that it empties, in the distorted cell with that orbital filled, since r²SCAN would spread it out, and moves with the valence-band top from r²SCAN to HSE06.", "At a charge of −1, it has 8 O at 2.63 to 3.18 Å, where Ba had 8 O at 2.60 to 3.24 Å. At a charge of +1, it has 7 O at 2.58 to 3.12 Å, where Ba had 7 O at 2.60 to 3.15 Å (of which 1 O is now 3.30 Å away), and lies 0.3 Å off the site, and one O atom has moved 1.9 Å off its site, and two O have formed a bond of 1.55 Å. At a charge of 0 the defect has the localised hole. 77% of its orbital is on one O, with 8% on another O nearby. The first O's bond to Ga, of 1.83 Å, lengthens by 0.07 Å, its 3 bonds to Ba, of 2.63 to 2.97 Å, lengthen by between 0.06 and 0.22 Å, and its bond to K, of 2.63 Å, lengthens by 0.05 Å.", "At a charge of 0 the defect can capture an electron from the conduction-band bottom, which frees 3.99 eV. The atoms then move, by 4.3 amu^½ Å in mass-weighted distance, and give 1.12 eV to phonons, so the emission peaks at 2.86 eV. Of that relaxation, 0.30 eV is the correction for the cell's size, mostly for the ions' polarisation beyond it. The motion and its forces are only those within the cell. By the forces that set off that motion, the phonons' mean energy is 45 meV, and so the Huang–Rhys factor is 25. That makes the band 0.53 eV wide at half its height in the cold, and 0.63 eV at 300 K. The two states' parabolas cross 1.8 eV up, which is the classical barrier to capture without light. Any error in HSE06's gap passes into these energies. Stiff modes rule the phonons' mean energy, so the Huang–Rhys factor is a lower bound. The electron is taken from its band's edge, though by this method it first traps itself in this crystal, by 0.53 eV, which would lower the zero-phonon line by as much. In our tests in GaN, this method's emission peaks were 0.15 to 0.9 eV too low.", "By this method a hole also traps itself in the perfect crystal, by 0.75 eV, so no more than the rest of its depth binds it to the defect.", "O₂ is taken as no richer than at 1000 K and 1 bar, and all else is at 0 K. With the Fermi level less than 2.83 eV below the conduction-band bottom its energy is below zero, so it would form until it had pushed the Fermi level back.", "With two or more holes, this defect may have a lower structure than the search found, since two O atoms can then bond, and not every pair was tried. So the values that this is likeliest to change aren't given, and the others are for the structures that were found."]}, "run_times": {"this_property": ["Our DFT code, r²SCAN single point, 5 runs: from 63 s (78 atoms, 12 k-points) to 3.3 min (156 atoms, 1 k-point, charged cell) on 4 vCPUs (Intel Xeon), summing to 13 min.", "Our DFT code, HSE06 single point with band energies (78 atoms, 4 k-points, bands at 1 k-point): 11 min on 32 vCPUs (AMD EPYC).", "Our DFT code, r²SCAN single point with band energies (78 atoms, 16 k-points, bands at 4 k-points): 1.9 min on 16 vCPUs (Intel Xeon).", "Our DFT code, r²SCAN single point with band energies (78 atoms, 16 k-points, bands at 12 k-points): 8.7 min on 4 vCPUs (Intel Xeon).", "Our DFT code, r²SCAN DFPT Γ-point phonons, permittivity and Born charges with their ground state (78 atoms, 12 k-points, further k-points of its own for the field's response): 18 min on 16 vCPUs (AMD EPYC).", "pydefect, finite-size charge corrections, 23 runs: 2 to 9 s each on 4 vCPUs, summing to 95 s.", "Its runs, timed or not, include those on the perfect crystal, and any on an element, but not those behind its hull of competing phases."]}}